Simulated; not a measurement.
{"formula": "Li2Pb3US6", "space_group": "C2/m", "property": "electric field gradients and quadrupole couplings", "method": {"name": "r²SCAN", "program": "dft", "known_error": "In our tests on 74 crystals, none a known magnet or with a U, 83 quadrupole couplings lay typically 10% from the measured ones, but small ones can be far off, and in four salts with nearly degenerate d orbitals Fe's Mössbauer splittings were mostly 1.6 to 3 times too large."}, "notes": ["The gradients are for atoms at rest. Vzz is the tensor's principal value of largest size. A coupling is the size of eQVzz/h, for the isotope's tabulated quadrupole moment Q (Stone, IAEA, INDC(NDS)-0833, 2021). A site's number counts its element's sites in the structure's order.", "Spin–orbit coupling is left out, which can move the gradients at and beside Pb and U. In our tests it moved some heavy elements' by next to nothing, and Bi's in Bi₂Se₃ by over half.", "We haven't compared a gradient at Pb1 and Pb2 with measurement, so the known error doesn't cover it.", "The gradients are those of the magnetic state, whose order, uneven filling of the orbitals or slight distortion can give a site a gradient or an asymmetry that the structure's symmetry forbids. Where it makes a site's atoms differ, the largest is given. An NQR line leaves out the hyperfine field of that order, which would split it.", "The remaining notes are on the crystal's structure and ground state.", "A partly filled 5f shell has several states in r²SCAN, and a calculation can end in one that is up to 0.1 eV per atom above the lowest, with another gap and another ranking of the magnetic orders.", "The ground state's moments on uranium are the spins alone, without the orbital moments that spin–orbit coupling brings. The real moments on uranium, and their order, may be quite different, or they may vanish.", "r²SCAN puts the filled 5f levels of uranium too high and the empty ones too low, so the real gap may be much wider than r²SCAN's.", "With spin–orbit coupling a gap in r²SCAN is usually too narrow, so it needn't be nearer the real one than the gap without.", "r²SCAN can choose the wrong magnetic order, or give one to a crystal that really has none."], "caution": "Some of these results are doubtful; see the notes after them.", "structure": {"cell": {"a": 6.949, "b": 12.107, "c": 7.152, "beta": 107.91}, "sites": [["Li", "4g", 0, 0.1816, 0], ["Pb", "2c", 0, 0, 0.5], ["Pb", "4h", 0, 0.3331, 0.5], ["U", "2b", 0, 0.5, 0], ["S", "4i", 0.264, 0, 0.2453], ["S", "8j", 0.2378, 0.3404, 0.2189]], "relaxed_in": "r²SCAN", "starting_structure": "a calculated one from the Alexandria database"}, "values": {"sites": {"Li": {"Vzz_1e21_V_per_m2": -0.032, "asymmetry": 0.34, "Vzz_axis": "at 76° to its shortest bond (to S)", "isotope": "7Li", "quadrupole_coupling_size_MHz": 0.031, "highest_NQR_line_MHz": 0.016}, "Pb1": {"Vzz_1e21_V_per_m2": 5.24, "asymmetry": 0.11}, "Pb2": {"Vzz_1e21_V_per_m2": 2.01, "asymmetry": 0.76}, "U": {"Vzz_1e21_V_per_m2": null}, "S1": {"Vzz_1e21_V_per_m2": -1.81, "asymmetry": 0.41, "isotope": "33S", "quadrupole_coupling_size_MHz": 3.03, "highest_NQR_line_MHz": 1.56}, "S2": {"Vzz_1e21_V_per_m2": -1.88, "asymmetry": 0.83, "isotope": "33S", "quadrupole_coupling_size_MHz": 3.15, "highest_NQR_line_MHz": 1.75}}}, "ground_state": {"method": "r²SCAN", "program": "dft", "energy_above_hull_meV_per_atom": 27, "magnetic_order": "antiferromagnetic", "kind_of_order_is_decided_in_this_method": false}, "notes_on_the_results": {"notes": ["In 10²¹ V/m², Vzz comes out as +7.58 (asymmetry 0.01) at U. That isn't given as a value, since the f shell may be partly filled, and this calculation can't be relied on for which of its orbitals are filled.", "Where the asymmetry is near 1, Vzz's sign and axis say little.", "The remaining notes are on the crystal's structure and ground state.", "The magnetic order is undecided, since the lowest states are too close to rank with confidence.", "The gap depends on the order: in r²SCAN and on the same k-points, another state, with a net moment of 2.0 μB per formula unit, has a gap that is 0.23 eV narrower."]}, "run_times": {"this_property": ["r²SCAN single point with electric field gradients (24 atoms, 80 k-points, spin-polarised): 33 s on 16 vCPUs (AMD EPYC)."]}}